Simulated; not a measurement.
{"formula": "Cs2PdI2Br4", "space_group": "I4/mmm", "property": "band gap", "method": {"name": "HSE06, without phonons or spin–orbit coupling, but for the values that name the coupling", "program": "dft", "known_error": "In our tests on nine compounds of Pd, Pt or Ir without moments, none an oxide, fluoride or chloride, HSE06 missed the measured gap by 0.3 eV on average, either way."}, "notes": ["The change that spin–orbit coupling makes to the gap is from HSE06 made self-consistent with it.", "Coordinates of k are in the reciprocal axes of the conventional cell."], "values": {"band_gap_eV": 1.21, "gap_type": "indirect", "valence_top_at": "Γ", "conduction_bottom_at": "zone-boundary point k = (0, 0, 1)", "least_direct_gap_eV": 1.42, "least_direct_gap_at": "zone-boundary point k = (0.5, 0.5, 0)", "band_gap_with_spin_orbit_eV": 0.98, "least_direct_gap_with_spin_orbit_eV": 1.35}, "structure": {"cell": {"a": 8.414, "c": 8.887}, "sites": [["Cs", "4d", 0, 0.5, 0.25], ["Pd", "2a", 0, 0, 0], ["I", "4e", 0, 0, 0.3382], ["Br", "8h", 0.2066, 0.2066, 0]], "relaxed_in": "r²SCAN+rVV10", "starting_structure": "a calculated one from the Materials Project"}, "ground_state": {"method": "r²SCAN+rVV10", "program": "dft", "energy_above_hull_meV_per_atom": 0, "band_gap_eV": 0.64, "band_gap_with_spin_orbit_eV": 0.43, "magnetic_order": "none"}, "notes_on_the_results": {"notes": ["The remaining notes are on the crystal's structure and ground state.", "The crystal's relaxation began in space group C2/m with 9 atoms in the primitive cell, and ended within 0.03 Å of the higher symmetry of space group I4/mmm."]}, "run_times": {"this_property": ["HSE06 single point with band energies, 2 runs (9 atoms): 15 s (16 k-points, bands at 1 k-point) and 39 s (60 k-points, bands at 4 k-points) on 16 vCPUs (AMD EPYC).", "HSE06+SOC single point with band energies (9 atoms, 16 k-points, bands at 1 k-point): 91 s on 16 vCPUs (AMD EPYC).", "Together these used 39 vCPU-minutes."]}}